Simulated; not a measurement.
{"formula": "LaAu9Sn2", "space_group": "R-3m", "property": "optical response and colour of a metal", "method": {"name": "r²SCAN", "program": "dft", "known_error": "In our tests on 21 metals, its reflectance near 633 nm missed the measured one by 4 percentage points in the median, but by 19 to 28 in copper, TiN and AuAl₂, and in an earlier test by 38 in VN."}, "notes": ["The spectrum is that of independent particles, without local fields or spin–orbit coupling. The free electrons' damping isn't calculated, but taken as 0.1 eV. The transitions between bands are smeared by 0.1 eV, and their lifetimes, which would smooth peaks and dips, are left out.", "A reflectance is a flat surface's at normal incidence, and the colour is that of its mirror reflection in daylight. They and ε are means over polarisations. The film is free-standing and has that mean ε, and the sunlight is AM1.5G. The sphere is far smaller than the wavelength, and a value for a range is a mean over photon energy.", "r²SCAN puts the filled d bands of Au too high, so any transitions from them begin too low, in a true metal by some tenths of an eV. r²SCAN misplaces the f levels of La, so the transitions from or to them are unreliable.", "The lowest plasmon is taken as the first energy at which ε₁ rises through zero with an ε₂ under 2, or under 5 if that zero is sharp. The strongest peak of energy loss can lie far higher. Over 8 eV ε₁ often grazes zero, so the plasmon can be many eV wide, and another zero could have counted. Its energy hasn't been tested against measurement."], "structure": {"cell": {"a": 5.625, "c": 27.451}, "sites": [["La", "3a", 0, 0, 0], ["Au", "3b", 0, 0, 0.5], ["Au", "6c", 0, 0, 0.3334], ["Au", "18h", 0.1651, 0.8349, 0.2494], ["Sn", "6c", 0, 0, 0.1492]], "relaxed_in": "r²SCAN", "starting_structure": "a calculated one from the Alexandria database"}, "values": {"unscreened_plasma_energy_of_free_electrons_eV": 3.7, "least_unscreened_plasma_energy_over_polarisations_eV": 3.51, "polarisation_of_plasmon_and_onset": "along c", "lowest_plasmon_eV": 11.3, "interband_onset_eV": null, "reflectance_percent": {"450 nm": 55, "550 nm": 58, "633 nm": 58, "650 nm": 59}, "permittivity_at_633_nm": {"ε1": -5.1, "ε2": 20}, "interband_ε2": {"0.5 eV": 112, "0.75 eV": 68, "1 eV": 57, "1.25 eV": 30, "1.5 eV": 21, "2 eV": 20, "3 eV": 13, "5 eV": 6.8}, "plasmonic_quality_−ε1/ε2_at_633_nm": 0.25, "colour_CIELAB": {"L*": 81, "a*": 0, "b*": 2, "C*": 2}, "sunlight_absorbed_by_an_opaque_piece_percent": 35, "daylight_through_a_10_nm_film_percent": 24, "width_of_hyperbolic_range_eV": 0.0, "absorption_of_a_small_sphere_in_water_um2_per_um3": {"400 to 700 nm": 17, "700 to 1350 nm": 4.9}, "mean_interband_ε2_from_800_to_2500_nm": 53}, "ground_state": {"method": "r²SCAN", "program": "dft", "energy_above_hull_meV_per_atom": 105, "magnetic_order": "none"}, "notes_on_the_results": {"notes": ["The free electrons' plasma energy is 3.70 eV (3.5 across c and 4.1 along c). The plasmon is given for light polarised along c, where the crystal conducts best. With the transitions between bands, the lowest plasmon lies at 11.30 eV, where that polarisation's ε₁ rises through zero and ε₂, with the free electrons' part, is 1.5.", "For light polarised along c, the ε₂ of the transitions between bands is already over 1 at 0.3 eV, the lowest energy that is looked at, so no onset is given. A clear window, in which it stays under 1 just above the plasmon, is looked for only where the plasmon lies under 5 eV.", "At 633 nm, by axis, ε is −2.2 + 18i across c and −11 + 24i along c. Depending on the polarisation, it reflects 54% across c and 66% along c, a contrast of 12 points.", "The absorption of a small sphere of it in water has no strong, clear peak between 0.5 and 5 eV, but rises to 76 μm² per μm³ by 5 eV. The sphere's plasmon needs ε₁ near −3.5 and a small ε₂."]}, "run_times": {"this_property": ["r²SCAN single point with independent-particle optics (12 atoms, 256 k-points, 192 bands, k·p interpolation between the k-points): 2.8 min on 4 vCPUs (Intel Xeon)."]}}